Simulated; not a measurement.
{"formula": "CaMg5Cl12", "space_group": "C2/m", "property": "refractive index and optical absorption", "method": {"name": "r²SCAN+rVV10 by independent particles, moved to HSE06's gap, without excitons, local fields, phonons or spin–orbit coupling", "program": "dft", "known_error": "In our tests on 54 crystals with direct gaps over 1.2 eV, it missed the refractive index measured below the gap by 3% on average, while Abbe numbers were about a quarter too high, and absorption near the edge was often only half the measured."}, "notes": ["Local fields would lower the index and the absorption most for light polarised perpendicular to its layers. In our tests on four layered semiconductors, that index less the one within the layers was 0.2 to 0.6 too high, so a large birefringence may be half the real one, and a small one many times too small or of the wrong sign.", "The onsets rest on HSE06's gap, which is too narrow in such halides, and leave out excitons, which lower a real edge and so take back part of that error. In our tests on five, that gap lay from 1.5 eV under the measured edge of absorption to 0.3 above it.", "The remaining notes are on the crystal's structure and ground state.", "The gap of a halide in r²SCAN+rVV10 is typically 25 to 35% too narrow, by our tests."], "values": {"refractive_index_at_long_wavelengths": 1.71, "electronic_permittivity": 2.91, "refractive_index_at_589_nm": 1.73, "refractive_index_at_589_nm_by_polarisation": {"perpendicular to the ab plane": 1.71, "along b": 1.74, "along a": 1.74}, "birefringence_at_long_wavelengths": 0.026, "birefringence_at_589_nm": 0.028, "abbe_number": 51, "onset_of_direct_absorption_at_1_per_μm_eV": 6.95, "onset_above_band_gap_eV": 0.11, "onset_of_direct_absorption_at_10_per_μm_eV": 7.6, "direct_absorption_at_589_nm_per_μm": 0, "efficiency_of_an_ideal_solar_cell_0.5_μm_thick_by_direct_absorption_percent": 0.0}, "structure": {"cell": {"a": 6.402, "b": 11.088, "c": 11.845, "beta": 100.38}, "sites": [["Ca", "2a", 0, 0, 0], ["Mg", "2d", 0, 0.5, 0.5], ["Mg", "4g", 0, 0.3333, 0], ["Mg", "4h", 0, 0.1667, 0.5], ["Cl", "4i", 0.1275, 0, 0.3841], ["Cl", "4i", 0.3171, 0, 0.8787], ["Cl", "8j", 0.1287, 0.3336, 0.3853], ["Cl", "8j", 0.2192, 0.1788, 0.1213]], "relaxed_in": "r²SCAN+rVV10", "starting_structure": "a calculated one from the Alexandria database"}, "ground_state": {"method": "r²SCAN+rVV10", "program": "dft", "energy_above_hull_meV_per_atom": 17, "magnetic_order": "none"}, "notes_on_the_results": {"notes": ["Every transition is moved up by 0.64 eV, which makes the least direct gap 6.84 eV, as in HSE06. That is also its band gap. The calculated cell is nearly 3 copies of a smaller one, whose bands it folds together, so the least direct gap here may be an indirect gap of that smaller cell.", "The transition across r²SCAN+rVV10's least direct gap, at Γ in this cell's folded zone, is allowed: its Kane energy 2|p|²/m is 2.81 eV, as a mean over polarisations.", "Some polarisation reaches 1 per μm at 6.85 eV, and at 7.17 eV all of them do, a spread of 0.32 eV. The first polarisation lies perpendicular to the ab plane and the last along b, 90° apart.", "Up to 14 eV, the mean ε₂, smoothed by 0.1 eV, has peaks of 6.7 at 9.7 eV and 5.4 at 12.2 eV."]}, "run_times": {"this_property": ["HSE06 single point with band energies (18 atoms, 12 k-points, bands at 5 k-points): 28 s on 16 vCPUs (Intel Xeon).", "r²SCAN+rVV10 single point with independent-particle optics (18 atoms, 45 k-points, 160 bands, k·p interpolation between the k-points): 53 s on 4 vCPUs (AMD EPYC).", "r²SCAN+rVV10 single point with independent-particle optics (18 atoms, 45 k-points, 1 k-point for the optics, 55 empty bands): 16 s on 16 vCPUs (Intel Xeon).", "Together these used 15 vCPU-minutes."]}}